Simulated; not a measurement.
{"what": "The passage of one Xe atom from the gas through monolayer 1H-MoS₂ with a hole of one ring (three Mo and three S columns).", "series": ["Gases through monolayer 1H-MoS₂ with a hole of one ring (three Mo and three S columns) (the gas changes)", "Xe through openings in monolayer 1H-MoS₂ (the opening changes)", "Xe through sheets with a hole of one ring (three metal and three chalcogen columns) (the sheet changes)"], "method": "Plane-wave PAW DFT in VASP 6.6.1, with Gaussian smearing of 0.01 eV, and a correction of the energy for the cell's dipole. Structures, and every value that names no other method, are from r²SCAN+rVV10 on Γ alone, at its own lattice constant. Structures, paths and vibrations are on quicker settings (450 eV, coarser grids and softer datasets), and the values under energies are single points at 500 eV. At each minimum and top the next lower total moment was tried too. So was the next higher, if the free guest and the empty sheet have that much, if moments were opposed, or if the gap for turning a spin was under 1.2 eV. Where a low-lying state had two or more unpaired electrons on separate atoms, one start with those opposed was tried as well. The values of HSE06+D3(BJ), rev-vdW-DF2, RPBE+D3(0) are single points at those structures, from r²SCAN+rVV10's lowest spin state and any of another total within 0.4 eV, and not their own minima or saddles. D3 is added by the library dftd3, with no three-body term. Each value under energies includes the change that r²SCAN+rVV10 gave on a shifted 2×2 k-mesh. The periodic cell is neutral, with one guest, and the sheet free-standing, with no substrate or field. Spin is collinear, with no spin–orbit coupling. Energies are static, with no zero-point or thermal terms, except where they say so.", "search": "The learned potential PET-MAD-S 1.6 proposed the structures. It relaxed the gas from 36 random places and turns within the sheet, each at a fixed height and within 3.9 Å of the defect's middle, and from ten above it. From 5 of the lowest of those in which the gas and the sheet stayed whole, it pulled the gas out to both sides, which gave 5 whole ways through. r²SCAN+rVV10 followed the lowest from end to end, by our own optimiser: each image was relaxed across the path, with a spring to its proposed place, and the saddles of any highest humps were then converged with no spring. A saddle's order was tested only in the gas's own vibrations. Minima were relaxed in r²SCAN+rVV10 with every atom free and the cell fixed. No way was tried on which the gas comes out in pieces or changes atoms with the sheet, and reactions weren't searched for, so a lower route or minimum may exist.", "lab_check": "This kind missed four of its five marks against measurements, in r²SCAN+rVV10, one of them only for want of two rates. The barriers out of bilayer silica's cage for Ar, Kr and Xe are 1% under, 11% over and 22% over those that we infer from release temperatures on Ru (Zhong et al., Adv. Funct. Mater. 29, 1806583), so their rise from Ar to Xe is 57% too steep. Ten wells on graphene are 19% deeper in all than values scaled from graphite's, and neon's twice as deep. Three wells' heights are within 4%. Of twelve measured limits on rates through perfect sheets, ten are met, and for two we have no rate. We found no measured barrier for a known vacancy, boundary or hole, so those are unchecked.", "known_errors": "The search can miss a lower path or minimum. Eight random cases were searched again, harder and from another seed: seven gave the same within 2 meV, and one a top 16% higher. In cells 1.8 times as large, three cases on graphene and h-BN had tops and wells within 7%. The other functionals are at the main one's lattice constant, so part of their spread is strain. In graphene and h-BN, RPBE gains about 0.8 eV for each Å by which the sheet's bonds lengthen in all, which can be most of a low barrier, and rev-vdW-DF2 a third of that. On the chalcogenides that turns the relaxations' noise into up to 0.01 eV, or all of helium's well. ", "definitions": "Energies count from the free, relaxed gas and the empty sheet, unless they say otherwise. The path runs from above the sheet to below it. A height is that of the gas's centre of mass over the sheet's middle plane, as that lies about the opening. A well is a minimum in which the gas is whole, and none of its atoms lies within 1.2 times their covalent radii's sum of one of the sheet's. A minimum that fails that test counts as bonded, but for a noble gas's. The energy that is simply called the well's is that of the lowest before the path's first hump, or where the faces are alike, of any deeper one after its last, whose mirror image would come first. One within the opening is any between the first and last humps, and can lie outside the sheet. The contacts are the shortest, and the tightest for the atoms' covalent radii, and needn't be whole shells. An element's widening is the mean move, away from the gas and within the sheet's plane, of its atom that is nearest to the gas and any up to 0.3 Å further.", "empty_sheet": {"cell": "Mo24S48", "lattice_constant_A": 3.176, "faces_are_alike": true, "widest_straight_channel_radius_to_the_nuclei_A": 3.45, "cell_moment_muB": 0, "largest_opposed_moments_in_the_atoms'_spheres_muB": {"HSE06+D3(BJ)": [0.58, -0.56]}, "gap_between_the_cells_levels_at_Γ_eV": {"HSE06+D3(BJ)": 0.88}, "about": "This is the lowest form that was found from starts near the plain cut. One whose atoms have hopped to other sites could be lower.", "largest_move_as_the_opening_relaxed_A": 0.22}, "free_gas": {"moment_muB": 0}, "outcome": "In r²SCAN+rVV10 the path's images show no hump of over 0.02 eV, so no saddle was climbed.", "energies": {"well_over_the_free_gas_eV": {"r²SCAN+rVV10": -0.63, "HSE06+D3(BJ)": -0.74, "rev-vdW-DF2": -0.57, "RPBE+D3(0)": -0.59}}, "well": {"height_A": -0.06, "from_the_axis_A": 0.01, "closest_contacts_A": ["Xe to Mo 3.63", "Xe to Mo 3.64", "Xe to Mo 3.64"], "bader_charge_e": 0.0, "largest_move_of_a_sheet_atom_A": 0.04, "cell_moment_muB": 0, "gap_between_the_cells_levels_at_Γ_eV": {"r²SCAN+rVV10": 0.47}}, "path": {"about": "In r²SCAN+rVV10 on the quicker settings and the coarser mesh, with the smearing's entropy. Here energies count from the first image, in which the gas is already near the sheet, at about -0.13 eV from the free gas. The images include the saddles that were climbed. The others are only roughly relaxed, on springs, and can lie a few per cent over those. Of two humps that mirror each other only one was climbed. ", "images_height_A": [4.56, 4.02, 3.48, 2.94, 2.41, 1.87, 1.34, 0.8, 0.26, -0.27, -0.8, -1.34, -1.87, -2.41, -2.95, -3.48, -4.02, -4.56], "images_eV": [0.0, -0.04, -0.07, -0.07, -0.07, -0.12, -0.25, -0.39, -0.45, -0.45, -0.38, -0.25, -0.13, -0.07, -0.07, -0.06, -0.05, 0.0]}, "structures": {"about": "Cartesian positions in Å, from r²SCAN+rVV10, of the guest and then of 24 of the sheet's atoms about its way.", "cell": [[14.29, 8.25, 0.0], [-14.29, 8.25, 0.0], [0.0, 0.0, 17.0]], "empty": ["Mo 4.66 -0.90 0.00", "Mo 3.16 1.83 0.00", "S -3.15 3.60 1.56", "S -3.15 3.60 -1.55", "Mo -1.55 4.48 0.00", "S 0.00 3.46 1.52", "S 0.00 3.45 -1.51", "Mo 1.55 4.48 0.00", "S 3.15 3.60 1.56", "S 3.15 3.61 -1.56", "Mo -3.10 -3.59 0.00", "S -1.55 -4.53 1.56", "S -1.55 -4.53 -1.56", "Mo 0.00 -3.66 0.00", "S 1.55 -4.53 1.55", "Mo 3.10 -3.58 0.00", "S 2.99 -1.72 1.51", "S 3.00 -1.72 -1.52", "Mo -4.66 -0.90 0.00", "S -2.99 -1.72 1.51", "S -2.99 -1.72 -1.51", "S -4.70 0.93 1.55", "S -4.70 0.93 -1.55", "Mo -3.16 1.83 0.00"], "well": ["Xe -0.01 0.00 -0.06", "Mo 4.67 -0.90 0.00", "Mo 3.15 1.82 0.00", "S -3.15 3.60 1.55", "S -3.15 3.60 -1.55", "Mo -1.55 4.49 0.00", "S 0.00 3.48 1.51", "S 0.00 3.49 -1.52", "Mo 1.55 4.50 0.00", "S 3.15 3.60 1.55", "S 3.15 3.60 -1.55", "Mo -3.12 -3.59 0.00", "S -1.54 -4.52 1.55", "S -1.54 -4.53 -1.55", "Mo 0.00 -3.63 0.00", "S 1.54 -4.52 1.55", "Mo 3.12 -3.59 0.00", "S 3.01 -1.74 1.51", "S 3.02 -1.75 -1.52", "Mo -4.67 -0.90 0.00", "S -3.02 -1.74 1.51", "S -3.03 -1.75 -1.52", "S -4.69 0.93 1.55", "S -4.69 0.93 -1.55", "Mo -3.15 1.82 0.00"]}, "run_times": ["r²SCAN+rVV10 relaxations of the perfect sheet's unit in VASP, at eight lattice constants (3 atoms): 1,317 s on 8 vCPUs (AMD EPYC).", "starting structures, relaxed by the learned potential PET-MAD-S 1.6, 2 runs (72 atoms): 32 to 167 s each on 4 vCPUs (AMD EPYC, Intel Xeon).", "r²SCAN+rVV10 relaxation in VASP, with any trials of other spin states, 6 runs (72 to 73 atoms): 2,685 to 13,651 s each on 32 vCPUs (AMD EPYC, Intel Xeon).", "a search for resting places and paths, by the learned potential PET-MAD-S 1.6 (73 atoms): 208 s on 8 vCPUs (Intel Xeon).", "r²SCAN+rVV10 relaxation of one image across its path, in VASP, 18 runs (73 atoms): 896 to 4,529 s each on 16 vCPUs (AMD EPYC, Intel Xeon).", "single points in VASP, with any trials of other spin states, by r²SCAN+rVV10, rev-vdW-DF2, RPBE+D3(0), 2 runs (72 to 73 atoms): 9,519 to 19,402 s each on 16 vCPUs (AMD EPYC).", "single points in VASP, with any trials of other spin states, by r²SCAN+rVV10, HSE06+D3(BJ), 2 runs (72 to 73 atoms): 11,877 to 17,677 s each on 32 vCPUs (AMD EPYC).", "single points in VASP, with any trials of other spin states, by r²SCAN+rVV10, rev-vdW-DF2, RPBE+D3(0) (1 atoms): 167 s on 8 vCPUs (Intel Xeon).", "single points in VASP, with any trials of other spin states, by r²SCAN+rVV10, HSE06+D3(BJ) (1 atoms): 259 s on 8 vCPUs (AMD EPYC).", "single points in VASP, with any trials of other spin states, by r²SCAN+rVV10 (1 atoms): 55 s on 8 vCPUs (AMD EPYC)."]}